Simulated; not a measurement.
{"material": "VPd₃ on GaSb(001)", "family": "metallic compounds on III–V and II–VI semiconductors", "design": {"semiconductor": "GaSb", "face": "(001)", "contact": "VPd3"}, "name": "VPd₃ on GaSb(001)", "semiconductor": "GaSb", "semiconductor_face": "(001)", "contact": "VPd3", "contact_structure": "relaxed from COD 2311010", "contact_space_group": "I4/mmm", "spin": "none, so any magnetic order is left out", "terminating_element": null, "segregated_element": null, "method": "Periodic cells of alternating semiconductor and contact, each with two interfaces and its own orientation of the contact, which takes the strain. The learned potential PET-MAD chose each cell's endings and arrangement. Our DFT code then relaxed all but the semiconductor's middle in r²SCAN (PAW, 480 eV). A barrier joins r²SCAN's Fermi level to the bulk's HSE06 band edges through the electrostatic potential in that middle, with spin–orbit coupling in the valence edge. It and the interface energy are means of the cell's two interfaces. The interface energy is against the bulk semiconductor and the strained contact, whose strain energy is the learned potential's, at the chemical potentials given, which are in the middle of any range that is left free, and against the pure element for any added atoms. That with no reservoir has each cell at the potentials that favour it least, of those that the two crystals allow. A relaxation has settled once its forces are under 0.12 eV/Å and the next step promises under 0.03 eV, or once they are under 0.35 eV/Å and two steps have gained under 0.03 eV.", "check_against_measurements": {"summary": "This method failed its comparison with measurements on such contacts. Against 47 published barriers of cleanly laid contacts on III–V crystals, nearly all pure metals and two on an antimony-covered face, it was 0.30 eV off (root mean square), and 0.19 eV too low on average. The difference between two contacts on one crystal was 0.22 eV off, which is worse than the 0.17 eV of predicting none, though the difference between two semiconductors under one metal did beat that. These compounds, the ordered alloys and interface energies are unchecked. So these values are this method's, and aren't known to be a real contact's.", "properties": {}}, "notes": ["every interface is clean and at 0 K; the search lets the outer 3 to 4 Å of each crystal mix, which for a reactive metal can take up most or all of the contact, as that may be only 11 Å thick", "the search is short and can miss the lowest arrangement, and the barriers have no image lowering or band bending", "the k-mesh is shifted to leave out the zone's centre, so states at a band's very edge aren't sampled; a negative barrier means that the Fermi level lies in the band, and its size is rough", "VASP supplied the band edges' small steps from the k-mesh to the true extrema, and the spin–orbit shift"], "caution": "Some of these results are doubtful; see the notes after them.", "electron_barrier_eV": 0.5, "hole_barrier_eV": 0.03, "hse06_band_gap_eV": 0.54, "interface_energy_J_per_m2": -0.12, "interface_energy_with_no_reservoir_J_per_m2": 0.21, "values_are": "means over the cells", "cells_without_a_result": 0, "barrier_standard_error_eV": 0.14, "barrier_standard_error_is": "from the 0.14 eV by which such a contact's cells usually scatter", "chemical_potentials_against_the_elements_eV": {"Ga": -0.23, "Sb": -0.23, "V": -0.49, "Pd": -0.16}, "cells": [{"contact_face": "(001)", "contact_strains_percent": [1.0, 1.0], "area_angstrom2": 75.2, "formula": "Ga30Pd61Sb32V15", "electron_barrier_eV": 0.5, "hole_barrier_eV": 0.03, "interface_energy_J_per_m2": -0.12, "depth_of_the_deepest_atom_whose_bonding_differs_from_the_bulks_angstrom": 4.5, "k_mesh": [4, 4, 1], "largest_force_eV_per_angstrom": 0.053, "relaxation_settled": true, "thickest_mixed_layer_angstrom": 2.4, "contact_atoms": 76, "contact_atoms_over_3.6_angstrom_from_the_semiconductors": 41, "structure_from_the_learned_potential": {"lattice_angstrom": [[8.672, 0.0, 0.0], [0.0, 8.672, 0.0], [-3.65, -2.514, 37.759]], "species": ["V", "V", "V", "Pd", "Pd", "V", "V", "Pd", "Pd", "Pd", "Pd", "Pd", "Pd", "Pd", "Pd", "Pd", "Ga", "Pd", "Pd", "Sb", "Ga", "Pd", "Sb", "Pd", "Sb", "Pd", "Sb", "Pd", "Ga", "Ga", "Ga", "Ga", "Sb", "Sb", "Sb", "Sb", "Ga", "Ga", "Ga", "Ga", "Sb", "Sb", "Sb", "Sb", "Ga", "Ga", "Ga", "Ga", "Sb", "Sb", "Sb", "Sb", "Ga", "Ga", "Ga", "Ga", "Sb", "Sb", "Sb", "Sb", "Ga", "Ga", "Ga", "Ga", "Sb", "Sb", "Sb", "Sb", "Ga", "Ga", "Ga", "Ga", "Sb", "Sb", "Sb", "Sb", "Ga", "Ga", "Ga", "Pd", "Pd", "Pd", "Sb", "Pd", "Sb", "Sb", "Sb", "Ga", "Pd", "Pd", "Pd", "Pd", "Pd", "Pd", "Pd", "Pd", "Pd", "Pd", "V", "V", "V", "V", "V", "Pd", "Pd", "Pd", "Pd", "Pd", "Pd", "Pd", "Pd", "Pd", "Pd", "Pd", "Pd", "Pd", "Pd", "Pd", "V", "V", "V", "V", "V", "Pd", "Pd", "Pd", "Pd", "Pd", "Pd", "Pd", "Pd", "Pd", "Pd", "Pd", "Pd", "Pd", "Pd", "Pd"], "cartesian_positions_angstrom": [[0.096, 2.976, -14.498], [1.836, 8.145, -14.394], [7.016, 6.557, -14.401], [4.472, 7.362, -14.295], [6.238, 3.852, -14.291], [3.555, 4.694, -14.312], [5.332, 1.272, -14.301], [2.563, 2.164, -14.256], [0.829, 5.528, -14.245], [7.998, 0.394, -14.254], [2.679, 6.44, -12.517], [3.486, 0.422, -12.471], [4.464, 2.989, -12.47], [5.345, 5.62, -12.449], [6.159, 8.258, -12.378], [7.18, 2.136, -12.374], [0.923, 1.182, -12.293], [1.664, 3.778, -12.263], [0.131, 7.39, -12.254], [7.811, 4.76, -12.16], [4.369, 7.316, -10.797], [3.743, 4.848, -10.355], [2.946, 2.334, -10.311], [6.328, 3.609, -10.171], [1.351, 5.897, -10.175], [2.039, 8.463, -10.132], [6.537, 0.776, -9.998], [0.286, 2.261, -9.944], [0.134, 8.656, -8.561], [4.111, 0.02, -8.539], [8.052, 4.365, -8.575], [4.909, 4.329, -8.281], [4.362, 6.537, -6.901], [4.337, 2.141, -6.868], [-0.063, 6.499, -6.937], [0.036, 2.196, -6.958], [6.504, 2.168, -5.366], [6.504, 6.504, -5.366], [2.168, 2.168, -5.366], [2.168, 6.504, -5.366], [6.504, 4.336, -3.833], [6.504, 8.672, -3.833], [2.168, 4.336, -3.833], [2.168, 8.672, -3.833], [0.0, 0.0, -2.3], [0.0, 4.336, -2.3], [4.336, 0.0, -2.3], [4.336, 4.336, -2.3], [0.0, 2.168, -0.766], [0.0, 6.504, -0.766], [4.336, 2.168, -0.766], [4.336, 6.504, -0.766], [2.168, 6.504, 0.766], [2.168, 2.168, 0.766], [6.504, 6.504, 0.766], [6.504, 2.168, 0.766], [2.168, 8.672, 2.3], [2.168, 4.336, 2.3], [6.504, 8.672, 2.3], [6.504, 4.336, 2.3], [4.336, 4.336, 3.833], [4.336, 0.0, 3.833], [0.0, 4.336, 3.833], [0.0, 0.0, 3.833], [4.336, 6.504, 5.366], [4.336, 2.168, 5.366], [0.0, 6.504, 5.366], [0.0, 2.168, 5.366], [6.474, 2.311, 6.896], [6.518, 6.412, 6.879], [2.2, 2.19, 6.923], [2.165, 6.279, 6.958], [6.462, 0.03, 8.222], [2.045, 8.585, 8.325], [6.153, 4.428, 8.595], [2.394, 4.189, 8.694], [8.548, 3.698, 9.477], [8.564, 0.787, 9.636], [4.265, 0.026, 9.683], [6.702, 5.095, 11.27], [3.434, 3.953, 11.427], [8.418, 2.297, 11.589], [4.386, 6.502, 11.852], [5.152, 0.566, 11.822], [2.51, 1.454, 11.937], [0.788, 4.854, 11.97], [7.693, 8.199, 11.966], [5.909, 2.962, 12.157], [2.545, 5.703, 13.832], [5.128, 4.808, 13.85], [0.783, 0.48, 13.846], [7.711, 3.96, 13.892], [1.636, 3.105, 13.89], [3.37, 8.28, 13.881], [8.603, 6.553, 13.882], [5.986, 7.386, 13.906], [6.853, 1.346, 13.938], [4.216, 2.247, 13.942], [8.586, 2.23, 15.781], [5.102, 0.479, 15.788], [1.659, 7.424, 15.755], [6.839, 5.665, 15.793], [3.385, 3.972, 15.795], [7.738, 8.273, 15.771], [4.241, 6.542, 15.761], [0.806, 4.847, 15.759], [5.979, 3.104, 15.779], [2.483, 1.339, 15.767], [0.776, 0.485, 17.692], [5.985, 7.417, 17.687], [2.513, 5.695, 17.698], [7.727, 3.953, 17.682], [4.24, 2.218, 17.685], [6.852, 1.35, 17.683], [3.376, 8.287, 17.688], [8.587, 6.551, 17.691], [5.116, 4.821, 17.701], [1.645, 3.092, 17.684], [0.774, 4.818, 19.612], [5.986, 3.085, 19.588], [2.5, 1.348, 19.599], [7.728, 8.288, 19.597], [4.249, 6.551, 19.586], [8.593, 2.226, 19.612], [5.114, 0.484, 19.595], [1.631, 7.431, 19.613], [6.877, 5.671, 19.612], [3.366, 3.958, 19.607], [1.642, 3.081, 21.55], [6.851, 1.361, 21.512], [3.381, 8.272, 21.519], [8.585, 6.569, 21.562], [5.12, 4.811, 21.52], [7.706, 3.94, 21.575], [4.239, 2.214, 21.488], [0.772, 0.481, 21.566], [5.987, 7.417, 21.489], [2.529, 5.699, 21.529]]}, "structure_relaxed_in_r2scan": {"lattice_angstrom": [[8.672, 0.0, 0.0], [0.0, 8.672, 0.0], [-3.653, -2.505, 37.784]], "species": ["V", "V", "V", "Pd", "Pd", "V", "V", "Pd", "Pd", "Pd", "Pd", "Pd", "Pd", "Pd", "Pd", "Pd", "Ga", "Pd", "Pd", "Sb", "Ga", "Pd", "Sb", "Pd", "Sb", "Pd", "Sb", "Pd", "Ga", "Ga", "Ga", "Ga", "Sb", "Sb", "Sb", "Sb", "Ga", "Ga", "Ga", "Ga", "Sb", "Sb", "Sb", "Sb", "Ga", "Ga", "Ga", "Ga", "Sb", "Sb", "Sb", "Sb", "Ga", "Ga", "Ga", "Ga", "Sb", "Sb", "Sb", "Sb", "Ga", "Ga", "Ga", "Ga", "Sb", "Sb", "Sb", "Sb", "Ga", "Ga", "Ga", "Ga", "Sb", "Sb", "Sb", "Sb", "Ga", "Ga", "Ga", "Pd", "Pd", "Pd", "Sb", "Pd", "Sb", "Sb", "Sb", "Ga", "Pd", "Pd", "Pd", "Pd", "Pd", "Pd", "Pd", "Pd", "Pd", "Pd", "V", "V", "V", "V", "V", "Pd", "Pd", "Pd", "Pd", "Pd", "Pd", "Pd", "Pd", "Pd", "Pd", "Pd", "Pd", "Pd", "Pd", "Pd", "V", "V", "V", "V", "V", "Pd", "Pd", "Pd", "Pd", "Pd", "Pd", "Pd", "Pd", "Pd", "Pd", "Pd", "Pd", "Pd", "Pd", "Pd"], "cartesian_positions_angstrom": [[0.1, 2.95, -14.532], [1.864, 8.12, -14.409], [6.993, 6.562, -14.444], [4.47, 7.362, -14.33], [6.242, 3.855, -14.304], [3.557, 4.704, -14.329], [5.316, 1.266, -14.32], [2.576, 2.169, -14.27], [0.823, 5.497, -14.26], [8.013, 0.365, -14.267], [2.69, 6.428, -12.527], [3.492, 0.412, -12.49], [4.483, 2.995, -12.471], [5.352, 5.653, -12.483], [6.17, 8.279, -12.395], [7.233, 2.15, -12.414], [0.957, 1.135, -12.332], [1.61, 3.756, -12.277], [0.137, 7.363, -12.268], [7.794, 4.79, -12.207], [4.374, 7.344, -10.814], [3.78, 4.867, -10.376], [2.948, 2.35, -10.362], [6.364, 3.59, -10.202], [1.376, 5.939, -10.167], [2.071, 8.498, -10.102], [6.517, 0.758, -10.016], [0.28, 2.194, -9.976], [0.132, 8.653, -8.532], [4.105, 0.016, -8.506], [8.078, 4.376, -8.595], [4.949, 4.31, -8.31], [4.358, 6.528, -6.894], [4.331, 2.146, -6.851], [-0.073, 6.492, -6.937], [0.037, 2.201, -6.956], [6.504, 2.168, -5.366], [6.504, 6.504, -5.366], [2.168, 2.168, -5.366], [2.168, 6.504, -5.366], [6.504, 4.336, -3.833], [6.504, 8.672, -3.833], [2.168, 4.336, -3.833], [2.168, 8.672, -3.833], [0.0, 0.0, -2.3], [0.0, 4.336, -2.3], [4.336, 0.0, -2.3], [4.336, 4.336, -2.3], [0.0, 2.168, -0.766], [0.0, 6.504, -0.766], [4.336, 2.168, -0.766], [4.336, 6.504, -0.766], [2.168, 6.504, 0.766], [2.168, 2.168, 0.766], [6.504, 6.504, 0.766], [6.504, 2.168, 0.766], [2.168, 8.672, 2.3], [2.168, 4.336, 2.3], [6.504, 8.672, 2.3], [6.504, 4.336, 2.3], [4.336, 4.336, 3.833], [4.336, 0.0, 3.833], [0.0, 4.336, 3.833], [0.0, 0.0, 3.833], [4.336, 6.504, 5.366], [4.336, 2.168, 5.366], [0.0, 6.504, 5.366], [0.0, 2.168, 5.366], [6.473, 2.317, 6.904], [6.508, 6.4, 6.874], [2.198, 2.201, 6.933], [2.169, 6.27, 6.95], [6.44, 0.024, 8.219], [2.0, 8.572, 8.326], [6.128, 4.436, 8.605], [2.384, 4.214, 8.709], [8.541, 3.698, 9.473], [8.526, 0.814, 9.626], [4.221, -0.034, 9.673], [6.728, 5.06, 11.225], [3.456, 3.966, 11.374], [8.399, 2.308, 11.572], [4.387, 6.521, 11.86], [5.151, 0.605, 11.778], [2.523, 1.464, 11.97], [0.797, 4.845, 12.009], [7.735, 8.222, 12.029], [5.932, 2.978, 12.207], [2.55, 5.703, 13.821], [5.119, 4.802, 13.83], [0.804, 0.485, 13.854], [7.715, 3.968, 13.894], [1.642, 3.101, 13.895], [3.396, 8.28, 13.872], [8.61, 6.55, 13.881], [5.999, 7.379, 13.882], [6.872, 1.348, 13.921], [4.23, 2.237, 13.932], [8.583, 2.225, 15.799], [5.119, 0.485, 15.804], [1.664, 7.418, 15.773], [6.846, 5.658, 15.806], [3.398, 3.96, 15.808], [7.74, 8.27, 15.772], [4.248, 6.532, 15.755], [0.811, 4.846, 15.767], [5.982, 3.096, 15.776], [2.498, 1.327, 15.772], [0.78, 0.481, 17.695], [5.99, 7.413, 17.689], [2.52, 5.688, 17.702], [7.735, 3.948, 17.684], [4.241, 2.216, 17.685], [6.854, 1.348, 17.685], [3.379, 8.278, 17.687], [8.592, 6.549, 17.692], [5.126, 4.818, 17.702], [1.65, 3.086, 17.688], [0.78, 4.819, 19.621], [5.991, 3.084, 19.592], [2.506, 1.345, 19.609], [7.73, 8.293, 19.602], [4.254, 6.548, 19.587], [8.595, 2.219, 19.616], [5.117, 0.48, 19.598], [1.635, 7.428, 19.614], [6.887, 5.669, 19.615], [3.372, 3.954, 19.611], [1.64, 3.079, 21.554], [6.854, 1.358, 21.519], [3.384, 8.269, 21.534], [8.59, 6.575, 21.57], [5.13, 4.806, 21.532], [7.702, 3.935, 21.581], [4.238, 2.21, 21.494], [0.781, 0.48, 21.576], [5.994, 7.412, 21.503], [2.54, 5.7, 21.536]]}}], "notes_on_the_results": {"notes": ["in its cell the two crystals have mixed, so the interface isn't abrupt: the barrier there is that of the mixed layer found, and not of the contact's own crystal and face, and the interface energy includes the heat of that reaction, as far as this thin cell and short search let it go", "the search could add or remove atoms at the chemical potentials given, as if from a reservoir, and the interface energy includes what that gained; had the two crystals been their only source, with pure elements left over, the same cells would give 0.21 J/m², or less if those elements reacted in turn", "the calculated gap is 0.2 to 0.4 eV narrower than the measured one"]}, "run_times": ["structure search with the learned potential PET-MAD (138 atoms): 935 s on 16 vCPUs (AMD EPYC).", "r²SCAN relaxation in our DFT code (138 atoms): 215 s on 16 vCPUs (AMD EPYC).", "r²SCAN single point in our DFT code (138 atoms): 378 s on 60 vCPUs (AMD EPYC)."]}